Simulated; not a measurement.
{"formula": "BiScTe3", "space_group": "R3m", "property": "point defect", "of": {"defect": "interstitial H"}, "method": {"name": "HSE06 supercell at one k-point, with the atoms held where r²SCAN+rVV10 left them after a search in PBEsol, and corrected for its size", "program": "VASP 6.6.1, with our DFT code for the band gap and the permittivities, our DFT code for the step to the valence-band top, and pydefect 0.10.1 for the correction", "known_error": "Hydrogen's levels were 0.09 eV from measured ones on average in eight semiconductors. Any check of this hybrid's levels against measurement, here or in the notes, used r²SCAN's step from the supercell's highest filled level to the valence-band top. None was repeated with the hybrid's own step, which is used here. That step is calculated in our DFT code, and is taken to be the same in VASP."}, "notes": ["Charges from +1 to −1 were calculated, in a supercell of 50 atoms whose images lie 11.2 Å apart. There, at one mean-value k-point, away from Γ, VASP relaxed eleven defect structures with PBEsol, and then, with r²SCAN+rVV10, the best at each charge that the defect held. A relaxation stops, often at its first step in the second functional, once it is predicted to gain under 4 meV more in the first or 8 meV in the second, and that gain is counted. One that runs out of steps may have up to 50 meV left. The size correction (after Kumagai and Oba) uses a static permittivity of 17 to 43 by axis.", "Only its likeliest places were calculated, so a lower one may have been missed. Only the nearest neighbours are listed, so longer bonds may be left out.", "The remaining notes are on the crystal's structure and ground state.", "Without spin–orbit coupling, the gap in r²SCAN+rVV10 of a compound of Pb, Bi or Po can be far wider than the real one, as it is in PbTe and Bi₂Te₃.", "With spin–orbit coupling a gap in r²SCAN+rVV10 is usually too narrow, so it needn't be nearer the real one than the gap without."], "structure": {"cell": {"a": 4.248, "c": 30.965}, "sites": [["Bi", "3a", 0, 0, 0], ["Sc", "3a", 0, 0, 0.2038], ["Te", "3a", 0, 0, 0.3895], ["Te", "3a", 0, 0, 0.5946], ["Te", "3a", 0, 0, 0.8221]], "relaxed_in": "r²SCAN+rVV10", "starting_structure": "a calculated one, made by putting other elements into a structure from the Materials Project or the Crystallography Open Database and relaxing it with the learned potential PET-OMat"}, "values": {"host_band_gap_eV": 1.29, "stable_charges": [1, -1], "transition_levels": [{"charges": "+1/-1", "above_valence_band_eV": 0.8, "below_conduction_band_eV": 0.48}]}, "ground_state": {"method": "r²SCAN+rVV10", "program": "our DFT code", "energy_above_hull_meV_per_atom": 23, "magnetic_order": "none"}, "notes_on_the_results": {"notes": ["VASP then ran HSE06 on three of the defect's structures and on the perfect cell, with the atoms held. Those are the states that were stable in r²SCAN or might become so, and the hybrid hasn't tested any other charge. The valence-band top is the perfect cell's highest level, moved by HSE06's own step from its k-point to the true top, and the gap of 1.3 eV is HSE06's by our DFT code. Spin–orbit coupling is left out, and may narrow that gap by up to about 1 eV. The step from the perfect cell's highest filled level to the valence-band top is 0.48 eV, by two HSE06 runs in our DFT code on r²SCAN+rVV10's structures: the perfect supercell at its one k-point, and the crystal's own cell on a k-mesh. Having only one k-point shifts that level, usually downwards through the exact exchange, and counting the step from it cancels that error.", "As the Fermi level rises through the gap, the defect's charge goes from +1 to −1. (+1/−1) lies 0.80 eV above the valence-band top and 0.48 eV below the conduction-band bottom. It takes more than one electron at once (negative U), and there the charge 0 lies 0.21 eV higher.", "Counting from the valence-band top, the study from r²SCAN+rVV10's energies, in the same gap, has (+1/−1) at 0.70 eV.", "At a charge of +1, it has 1 Te at 1.69 Å. At a charge of −1, it has 1 Sc at 1.84 Å."]}, "run_times": {"this_property": ["Our DFT code, r²SCAN single point, 2 runs (5 atoms): 5 s (64 k-points) and 17 s (338 k-points) on 4 vCPUs (Intel Xeon).", "Our DFT code, r²SCAN single point with band energies, 5 runs (5 atoms): from 4 s (121 k-points, bands at 4 k-points) to 8 s (64 k-points, bands at 49 k-points) on 4 vCPUs, summing to 30 s.", "Our DFT code, HSE06 single point with band energies (5 atoms, 100 k-points, bands at 3 k-points): 93 s on 16 vCPUs (AMD EPYC).", "Our DFT code, r²SCAN DFPT Γ-point phonons, permittivity and Born charges with their ground state (5 atoms, 169 k-points, further k-points of its own for the field's response): 38 s on 16 vCPUs (AMD EPYC).", "pydefect, finite-size charge corrections, 13 runs: 2 to 3 s each on 4 vCPUs, summing to 27 s.", "Our DFT code, HSE06 single point of the perfect supercell for the step to the valence-band top (50 atoms, 1 k-point): 10 s on 16 vCPUs (Intel Xeon).", "Our DFT code, HSE06 single point with band edges for the step to the valence-band top (5 atoms, 147 k-points): 10 s on 16 vCPUs (Intel Xeon).", "Its runs, timed or not, include those on the perfect crystal, and the semilocal search for the defect's structures."]}}